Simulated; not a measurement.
{"formula": "Y2Au4Zn5", "space_group": "Fmmm", "property": "plasma frequency and Fermi velocity", "method": {"name": "r²SCAN", "program": "The DFT code and BoltzTraP2 26.3.1", "known_error": "In our tests on 28 metals, its plasma frequencies missed the measured ones by 13% in the median and were mostly too high, most of all in the magnets Fe and FeSn, at 1.7 and 2.6 times the measured."}, "notes": ["BoltzTraP2 interpolated the bands from 1144 irreducible k-points. The sums over the Fermi surface are at 300 K, without spin–orbit coupling. The plasma frequency is Drude's, unscreened. All electrons are taken to have one mean free path λ, which isn't calculated. Correlations that make electrons heavier are left out."], "structure": {"cell": {"a": 5.319, "b": 9.046, "c": 17.207}, "sites": [["Y", "8i", 0, 0, 0.375], ["Au", "16m", 0, 0.1607, 0.13], ["Zn", "4a", 0, 0, 0], ["Zn", "8e", 0.25, 0.25, 0], ["Zn", "8f", 0.25, 0.25, 0.25]], "relaxed_in": "r²SCAN", "starting_structure": "a calculated one from the Alexandria database"}, "values": {"plasma_frequency_eV": 2.79, "rms_fermi_velocity_1e5_m_per_s": 4.58, "resistivity_times_mean_free_path_1e-16_ohm_m2": 31.9, "lowest_plasma_frequency_eV": 2.28, "highest_plasma_frequency_eV": 3.06, "resistivity_times_mean_free_path_along_best_axis_1e-16_ohm_m2": 25.9, "resistivity_times_mean_free_path_along_worst_axis_1e-16_ohm_m2": 47.0}, "ground_state": {"method": "r²SCAN", "program": "dft", "energy_above_hull_meV_per_atom": 24, "magnetic_order": "none"}, "notes_on_the_results": {"notes": ["The plasma frequency is 3.06 eV along b, 2.97 along a and 2.28 along c, with a root mean square of 2.79. On their own k-mesh, these sums have 0.27 states per eV and atom at the Fermi level.", "The resistivity times λ is 25.9 × 10⁻¹⁶ Ω m² along b, 29.4 along a and 47.0 along c, with a harmonic mean of 31.9."]}, "run_times": {"this_property": ["r²SCAN single point with band energies, 7 runs (11 atoms, 256 k-points): from 11 s (bands at 72 k-points) to 50 s (bands at 1,144 k-points) on 16 vCPUs (AMD EPYC), summing to 3.2 min.", "BoltzTraP2, band interpolation and Boltzmann transport, 4 runs (11 atoms, 6 bands): from 4 s (72 irreducible k-points) to 11 s (1,144 irreducible k-points) on 4 vCPUs (AMD EPYC), summing to 26 s.", "Together these used 53 vCPU-minutes."]}}